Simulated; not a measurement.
{"formula": "Hf5ZrZn6", "space_group": "Immm", "property": "plasma frequency and Fermi velocity", "method": {"name": "r²SCAN", "program": "The DFT code and BoltzTraP2 26.3.1", "known_error": "In our tests on 28 metals, its plasma frequencies missed the measured ones by 13% in the median and were mostly too high, most of all in the magnets Fe and FeSn, at 1.7 and 2.6 times the measured."}, "notes": ["BoltzTraP2 interpolated the bands from 438 irreducible k-points. The sums over the Fermi surface are at 300 K, without spin–orbit coupling. The plasma frequency is Drude's, unscreened. All electrons are taken to have one mean free path λ, which isn't calculated. Correlations that make electrons heavier are left out."], "structure": {"cell": {"a": 4.648, "b": 6.571, "c": 13.944}, "sites": [["Hf", "2a", 0, 0, 0], ["Hf", "4i", 0, 0, 0.3347], ["Hf", "4j", 0.5, 0, 0.1672], ["Zr", "2d", 0.5, 0, 0.5], ["Zn", "4h", 0, 0.2553, 0.5], ["Zn", "8l", 0, 0.2474, 0.1679]], "relaxed_in": "r²SCAN", "starting_structure": "a calculated one from the Alexandria database"}, "values": {"plasma_frequency_eV": 2.47, "rms_fermi_velocity_1e5_m_per_s": 4.33, "resistivity_times_mean_free_path_1e-16_ohm_m2": 36.6, "lowest_plasma_frequency_eV": 2.37, "highest_plasma_frequency_eV": 2.54, "resistivity_times_mean_free_path_along_best_axis_1e-16_ohm_m2": 34.6, "resistivity_times_mean_free_path_along_worst_axis_1e-16_ohm_m2": 40.1}, "ground_state": {"method": "r²SCAN", "program": "dft", "energy_above_hull_meV_per_atom": 17, "magnetic_order": "none"}, "notes_on_the_results": {"notes": ["The plasma frequency is 2.54 eV along a, 2.51 along b and 2.37 along c, with a root mean square of 2.47. On their own k-mesh, these sums have 0.22 states per eV and atom at the Fermi level.", "The resistivity times λ is 34.6 × 10⁻¹⁶ Ω m² along a, 35.6 along b and 40.1 along c, with a harmonic mean of 36.6."]}, "run_times": {"this_property": ["r²SCAN single point with band energies, 5 runs (12 atoms, 192 k-points): from 11 s (bands at 66 k-points) to 41 s (bands at 438 k-points) on 16 vCPUs, summing to 2.1 min.", "BoltzTraP2, band interpolation and Boltzmann transport, 3 runs (12 atoms): from 3 s (7 bands, 66 irreducible k-points) to 4 s (8 bands, 438 irreducible k-points) on 4 vCPUs (AMD EPYC), summing to 11 s.", "Together these used 34 vCPU-minutes."]}}